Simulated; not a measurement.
{"formula": "Mg2ScUO6", "space_group": "R3", "property": "orbital make-up of the electronic states", "method": {"name": "r²SCAN+U (U = 1 eV on uranium), with Löwdin's projections of the states", "program": "dft", "known_error": "We haven't tested it with a U on an f shell, and without a U another choice of orbitals often changes a share by 10 to 60% of itself, and typically moves a centre by 0.1 eV, or by 0.3 for an early metal's d and 0.7 for a metal's p."}, "notes": ["The DFT code projects the states on free atoms' orbitals, made orthogonal by Löwdin's method, and our own script averages over energy, so counts and shares are approximate.", "A shell's centre is the mean energy of the middle 80% of its filled states, over all its element's atoms, and its marks are the means around their 10% and 90% points. Its count includes its share of the bonds, so a formally empty shell has one too.", "What a shell has below the lowest energy that is counted, as in the 2s bands of N, O and F, is left out, so its count can be short.", "Energies are from the valence-band top, and states are counted down to −12 eV. A shell may have gaps between its marks, so its centre is a mean and needn't be a level. Weight in a distant band can pull a mark far out, and the centre too.", "The U lowers the filled states of the shell that it acts on and raises the empty ones, so these figures depend on its size.", "In reality the 5f states of U are much changed by spin–orbit coupling and by correlation, which are left out, so their figures are only a rough guide.", "The shares of the highest filled and the lowest empty state are means over any states that are degenerate with them. Those within 0.3 eV can differ, since a flatter band nearby can outweigh that state.", "The rest of the states lies in shells that aren't named, such as most elements' outer s, or in no orbital, as between the atoms. Most metals' empty p shells aren't projected on, so their neighbours' counts and shares take in part of that weight.", "The d shells of Sc and U are wide enough to take in part of the neighbours' states, so their weight in the filled states can be too high.", "The remaining notes are on the crystal's structure and ground state.", "The ground state's moments on uranium are the spins alone, without the orbital moments that spin–orbit coupling brings. The real moments on uranium, and their order, may be quite different, or they may vanish.", "In our tests on UO₂, CeO₂ and CeF₃, the gap in r²SCAN+U was about 1 to 3 eV too narrow (against the measured gaps in Chen and Kaltsoyannis, J. Phys. Chem. C 126, 11426, 2022; Lukens et al., Chemical Science, 2023; and Itoh et al., Journal of Luminescence, 2009).", "With spin–orbit coupling a gap in r²SCAN+U is usually too narrow, so it needn't be nearer the real one than the gap without.", "r²SCAN+U can choose the wrong magnetic order, or give one to a crystal that really has none."], "caution": "The crystal's structure or ground state is in some doubt; see the notes after the results.", "structure": {"cell": {"a": 5.358, "c": 14.339}, "sites": [["Mg", "3a", 0, 0, 0], ["Mg", "3a", 0, 0, 0.498], ["Sc", "3a", 0, 0, 0.2084], ["U", "3a", 0, 0, 0.7078], ["O", "9b", 0.0102, 0.3026, 0.1065], ["O", "9b", 0.0296, 0.6648, 0.2729]], "relaxed_in": "r²SCAN+U (U = 1 eV on uranium)", "starting_structure": "a calculated one from the Alexandria database"}, "values": {"filled_shells": {"Sc 3d": {"electrons_per_atom": 1.2, "centre_eV": -3.55, "lower_mark_eV": -5.0, "upper_mark_eV": -2.1}, "U 6d": {"electrons_per_atom": 1.6, "centre_eV": -4.29, "lower_mark_eV": -5.3, "upper_mark_eV": -2.8}, "U 5f": {"electrons_per_atom": 2.6, "centre_eV": -1.61, "lower_mark_eV": -3.9, "upper_mark_eV": 0.0}, "O 2p": {"electrons_per_atom": 5.0, "centre_eV": -3.01, "lower_mark_eV": -4.7, "upper_mark_eV": -1.6}}, "shares_within_0.3_eV_of_the_valence_band_top_percent": {"U 5f": 96, "O 2p": 3, "U 6d": 1, "the rest": 1}, "shares_within_0.3_eV_of_the_conduction_band_bottom_percent": {"U 5f": 85, "O 2p": 8, "Sc 3d": 5, "U 6d": 1, "the rest": 2}, "shares_of_the_highest_filled_state_percent": {"U 5f": 94, "O 2p": 4, "U 6d": 1, "the rest": 1}, "shares_of_the_lowest_empty_state_percent": {"U 5f": 74, "Sc 3d": 11, "O 2p": 10, "the rest": 5}, "other_spins_edge_below_the_valence_band_top_eV": 1.2, "other_spins_edge_above_the_conduction_band_bottom_eV": 0.21, "top_and_bottom_have_opposite_spins": false}, "ground_state": {"method": "r²SCAN+U", "program": "dft", "energy_above_hull_meV_per_atom": 37, "magnetic_order": "ferromagnetic", "kind_of_order_is_decided_in_this_method": false}, "notes_on_the_results": {"notes": ["The remaining notes are on the crystal's structure and ground state.", "The magnetic order is undecided, since the lowest states are too close to rank with confidence.", "The gap depends on the order: in r²SCAN+U and on the same k-points, another state, with opposed spins and no net moment, has a gap that is 0.09 eV wider.", "The electrons with a U may settle in several states, and this is the lowest that a search found in this cell."]}, "run_times": {"this_property": ["r²SCAN+U single point with density of states (10 atoms, 6×6×6 k-mesh, 13×13×13 k-mesh for the density of states, spin-polarised): 47 s on 16 vCPUs (Intel Xeon)."]}}